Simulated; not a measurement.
{"formula": "Rh4PtZn2Sn", "space_group": "P4/mmm", "property": "Mössbauer parameters", "of": {"nucleus": "119Sn"}, "method": {"name": "r²SCAN", "program": "dft", "known_error": "In our tests its isomer shifts missed 27 measured ones by 0.12 mm/s on average, and its splittings were typically a quarter off, and too large for tin(II)."}, "notes": ["The parameters are for atoms at rest. Velocities are for the γ ray of 23.87 keV. The splitting has the sign of eQVzz, for the excited level's tabulated quadrupole moment Q of −132 mb (Stone, IAEA, INDC(NDS)-0833, 2021).", "The isomer shift is against CaSnO₃ or SnO₂, from the density at the nucleus by a straight line that is fitted to the measured shifts of 27 sites. How well it ranks similar crystals hasn't been tested.", "Spin–orbit coupling is left out, which can move the gradients at and beside Pt and Sn. In our tests it moved some heavy elements' by next to nothing, and Bi's in Bi₂Se₃ by over half."], "structure": {"cell": {"a": 4.467, "c": 5.836}, "sites": [["Rh", "4i", 0, 0.5, 0.2458], ["Pt", "1a", 0, 0, 0], ["Zn", "1b", 0, 0, 0.5], ["Zn", "1c", 0.5, 0.5, 0], ["Sn", "1d", 0.5, 0.5, 0.5]], "relaxed_in": "r²SCAN", "starting_structure": "a calculated one from the Open Quantum Materials Database"}, "values": {"sites": {"Sn": {"isomer_shift_mm_per_s": 1.29, "quadrupole_splitting_mm_per_s": -0.08, "Vzz_1e21_V_per_m2": 0.96, "asymmetry": 0, "Vzz_axis": "along c (towards a neighbouring Zn)"}}}, "ground_state": {"method": "r²SCAN", "program": "dft", "energy_above_hull_meV_per_atom": 103, "magnetic_order": "none"}, "notes_on_the_results": {"notes": ["By Löwdin's projections, Sn's valence shell holds 1.33 s and 2.90 p electrons, of which the p orbital along the axis of Vzz holds 0.96 electrons, and the two across it 0.97 each on average. These counts move charge from anions to cations, so they compare only between sites with like neighbours, and to about 0.03 electron. In our tests an imbalance of under 0.2 electron followed the gradient poorly. In a few test crystals an s electron was worth about +3.6 mm/s of shift, and a p electron −0.4."]}, "run_times": {"this_property": ["r²SCAN single point with electric field gradients (8 atoms, 3,240 k-points): 32 s on 16 vCPUs (Intel Xeon).", "r²SCAN single point with electric field gradients (8 atoms, 1,568 k-points): 46 s on 4 vCPUs (Intel Xeon).", "r²SCAN single point (8 atoms, 768 k-points): 34 s on 4 vCPUs (Intel Xeon).", "Together these used 14 vCPU-minutes."]}}